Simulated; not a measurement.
{"formula": "Tl2PbNiF6", "space_group": "Pmmn", "property": "electric field gradients and quadrupole couplings", "method": {"name": "r²SCAN+U (U = 2.4 eV on Ni)", "program": "our DFT code", "known_error": "In our tests on 74 crystals, none a known magnet or with a U, 83 quadrupole couplings lay typically 10% from the measured ones, but small ones can be far off, and in four salts with nearly degenerate d orbitals Fe's Mössbauer splittings were mostly 1.6 to 3 times too large."}, "notes": ["The gradients are for atoms at rest. Vzz is the tensor's principal value of largest size. A coupling is the size of eQVzz/h, for the isotope's tabulated quadrupole moment Q (Stone, IAEA, INDC(NDS)-0833, 2021). A site's number counts its element's sites in the structure's order.", "Spin–orbit coupling is left out, which can move the gradients at and beside Tl and Pb. In our tests it moved some heavy elements' by next to nothing, and Bi's in Bi₂Se₃ by over half.", "The gradient at Ni is less sure than the known error says. In our repeats of gradients over 0.3 × 10²¹ V/m² that passed our other checks, our DFT code's and VASP's sizes differed by over a quarter at 17 of 48 sites of Ni and 12 of 44 of Ir, against 4% of all others.", "We haven't compared a gradient at Tl and Pb with measurement, so the known error doesn't cover it.", "The gradients are those of the magnetic state, whose order, uneven filling of the orbitals or slight distortion can give a site a gradient or an asymmetry that the structure's symmetry forbids. Where it makes a site's atoms differ, the largest is given. An NQR line leaves out the hyperfine field of that order, which would split it.", "The remaining notes are on the crystal's structure and ground state.", "In our tests on five chlorides and bromides, the gap in r²SCAN with a U was up to 1.5 eV too narrow. We have tested no fluoride, whose gap may be several eV too narrow.", "With spin–orbit coupling a gap in r²SCAN+U is usually too narrow, so it needn't be nearer the real one than the gap without.", "r²SCAN+U can choose the wrong magnetic order, or give one to a crystal that really has none."], "caution": "Some of these results are doubtful; see the notes after them.", "values": {"sites": {"Tl": {"Vzz_1e21_V_per_m2": -1.81, "asymmetry": 0.03}, "Pb": {"Vzz_1e21_V_per_m2": -8.26, "asymmetry": 0.88}, "Ni": {"Vzz_1e21_V_per_m2": 0.4, "asymmetry": 0.06, "Vzz_axis": "along b (towards a neighbouring F)", "isotope": "61Ni", "quadrupole_coupling_size_MHz": 1.58, "highest_NQR_line_MHz": 0.789}, "F1": {"Vzz_1e21_V_per_m2": 6.24, "asymmetry": 0.06}, "F2": {"Vzz_1e21_V_per_m2": 5.94, "asymmetry": 0.07}, "F3": {"Vzz_1e21_V_per_m2": 6.85, "asymmetry": 0.02}}}, "structure": {"origin_choice": 2, "cell": {"a": 5.999, "b": 8.748, "c": 6.554}, "sites": [["Tl", "4e", 0.25, 0.0229, 0.2112], ["Pb", "2a", 0.25, 0.25, 0.7117], ["Ni", "2b", 0.25, 0.75, 0.7807], ["F", "4e", 0.25, 0.5198, 0.7965], ["F", "4f", 0.5043, 0.25, 0.0059], ["F", "4f", 0.5093, 0.25, 0.4289]], "relaxed_in": "r²SCAN+U (U = 2.4 eV on Ni)", "starting_structure": "a calculated one from the Alexandria database"}, "ground_state": {"method": "r²SCAN+U", "program": "our DFT code", "energy_above_hull_meV_per_atom": 36, "magnetic_order": "antiferromagnetic"}, "notes_on_the_results": {"notes": ["By Löwdin's projections, Ni's d orbitals hold 8.19 electrons, and dxy + dx²−y² − (dxz + dyz)/2 − dz² is 0.00, with z along the axis of Vzz. These counts move charge from anions to cations, so they compare only between sites with like neighbours, and to about 0.03 electron. A positive imbalance makes Vzz more positive, but uneven p orbitals, which aren't counted, often outweigh it.", "Where the asymmetry is near 1, Vzz's sign and axis say little.", "The remaining notes are on the crystal's structure and ground state.", "The ground state's band edges weren't searched for again with spin–orbit coupling, so its gap with that may be too wide."]}, "run_times": {"this_property": ["Our DFT code, r²SCAN+U single point with electric field gradients (40 atoms, 60 k-points, spin-polarised): 44 s on 16 vCPUs (Intel Xeon).", "Our DFT code, r²SCAN+U single point (40 atoms, 60 k-points, spin-polarised): 66 s on 16 vCPUs (Intel Xeon).", "Together these used 29 vCPU-minutes."]}}